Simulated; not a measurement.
{"fragment": "Mo(CO)3", "formula": "MoC3O3", "face": "tetragonal MoSi₂(112)", "about": "Part of a network of reactions for the thermal atomic layer deposition of MoSi2 on itself. The slab was cut from the crystal at rev-vdW-DF2's lattice (a = 3.215, c = 7.867 Å), and is 8.3 Å thick, with its lowest 57% of atoms held and Si outermost. In rev-vdW-DF2 it had the lowest surface energy of 19 endings of 9 low-index faces that aren't polar, each in its smallest cell, at chemical potentials midway between those of the film's equilibria with its two neighbouring solids. In rev-vdW-DF2's tests of this slab with Cl, CO and an adatom, a finer k-mesh than the energies' moved an energy of adsorption by up to 0.02 eV (1.8%), a wider cell (where the site was the same) by 0.03 eV (2.3%), and more held layers by 0.09 eV (7.4%), where the percentages are of those energies' mean size. Its outer atoms shift off their symmetric places, in patterns that lie within 0.02 eV a cell of one another. The film is taken to be this form of the crystal, though it may grow in another, or be amorphous.", "method": "Plane-wave PAW DFT. rev-vdW-DF2 made the structures and vibrations, from starts that learned potentials proposed, and r²SCAN+rVV10, optB88-vdW and RPBE are single points on those structures. optB88-vdW is close kin to rev-vdW-DF2, so their agreement shows little, and RPBE has no dispersion, so it binds large fragments too weakly. A star marks what is adsorbed. Each fragment is alone in its cell on a clean face, where a film that grows is crowded and rough. Energies are electronic, with no zero-point energy unless they say so. The slab is Mo24Si60, with its lowest 48 atoms held, in a cell of 1.24 nm² by 25 Å, with a dipole correction. Its k-mesh is 2×2 shifted for structures and 3×3 for energies, which are extrapolated from a Gaussian smearing of 0.2 eV. Each energy had a search for lower electronic states. rev-vdW-DF2's also tested for a magnet, and the other methods have spin only where it found one. Free molecules and solids were relaxed in rev-vdW-DF2 too, in cells and meshes of their own, and each method has one cutoff for them and the slab. Atoms count as bonded within 1.22 times the sum of their covalent radii plus 0.1 Å, and hollows of different stacking aren't told apart. Wavenumbers are with the slab held still, so by the reduced mass the stretch of a bond to one of its atoms is too low, by up to about half where that atom is much the lighter.", "search": "The learned potential PET-MAD relaxed 112 starts, which were made by docking it at random sites. It then tried 96 changes to the lowest. Another learned potential relaxed 144 more starts. DFT relaxed 2 of the proposed structures.", "known_errors": ["Against 9 binding energies of H, O and small molecules on Ru, Rh and Ir, derived from measurements, the mean absolute error was 0.33 eV (29% of the mean size) in rev-vdW-DF2, 0.49 (43%) in r²SCAN+rVV10, 0.33 (29%) in optB88-vdW and 0.29 (25%) in RPBE. In rev-vdW-DF2, all of them were too strong. RPBE's error is mostly that of NH₃ and two alkanes, which it binds too weakly or not at all. In rev-vdW-DF2, 7 differences between them of over 0.2 eV (0.61 on average) were 25% off, and 100% had the right sign. So rev-vdW-DF2 missed our pass mark (0.2 eV and 25%, with differences under 50% off and 85% right in sign). Trends between faces are barely tested. No measured case had a halogen, a precursor or a large ligand, or was on Mo or a compound.", "In all 26 whole reactions that were checked against tabulated enthalpies (of metal halides, carbonyls and RuO₄), all four methods put the way from the gaseous precursor to the film too far uphill, by a mean 1.6 to 1.9 eV a molecule (47% to 57% of the mean size). Their spread doesn't show this error, and how it's shared among the steps is unknown.", "A random 75 early fragments were searched again, about three times as hard and from another seed. In rev-vdW-DF2 that found a state over 0.1 eV lower (3% of a mean formation energy) in 6 of them, by at most 0.8 eV. The larger ones among them had had about 50 to 65 starts on PET-MAD, where later ones have 112."], "first_starts_that_became_something_else_on_PET-MAD": {"MoC(CO)2* + O*": 2, "MoOC(CO)2*": 1}, "formation_energy_eV": {"reaction": "Mo(solid) + 3 CH4(g) + 3 H2O(g) → Mo(CO)3* + 9 H2(g)", "rev-vdW-DF2": 3.74, "r²SCAN+rVV10": 4.42, "optB88-vdW": 3.49, "RPBE": 4.59, "range": "1.10 eV, 27% of their mean size (0.93 eV without RPBE)", "signs": "agree"}, "in_rev-vdW-DF2": {"bonded": "Mo to 2 Mo and 5 Si", "bonds_to_the_slab_Å": {"Mo1–Si(s)": [2.69, 2.69, 2.69, 2.75, 2.76], "Mo1–Mo(s)": [3.31, 3.32]}, "own_bonds_Å": {"Mo1–C2": 2.0, "C2–O3": 1.16, "Mo1–C4": 2.0, "C4–O5": 1.16, "Mo1–C6": 2.0, "C6–O7": 1.16}, "bader_charge_e": -0.05, "bader_charges_e": {"Mo1": 0.89, "C2": 0.81, "O3": -1.11, "C4": 0.81, "O5": -1.12, "C6": 0.79, "O7": -1.11}, "work_function_eV": {"clean": 4.58, "with_it": 4.94}, "d_band_centre_of_the_bonded_atoms_when_clean_eV": -0.28, "largest_move_of_a_slab_atom_Å": 0.36, "wavenumbers_cm-1": "25 55 59 82 83 93 117 136 155 374 397 414 451 453 458 503 506 541 1938 1940 1981", "poses_and_their_eV_above_it_on_the_structures_mesh": [["Mo to 2 Mo and 5 Si", 0.0], ["Mo to 2 Mo and 5 Si; C to 1 Mo and 2 Si; O to 1 Si", 0.42]], "structure_Å": "Mo1 0.00 0.00 0.96; C2 1.56 -0.42 2.15; O3 2.44 -0.63 2.88; C4 -0.24 1.61 2.13; O5 -0.36 2.52 2.84; C6 -1.14 -1.02 2.25; O7 -1.79 -1.61 3.01; Si(s) 0.03 0.05 -1.72; Mo(s) -0.74 2.46 -1.15; Mo(s) 2.45 -0.73 -1.15; Si(s) -1.60 -1.60 -0.50; Si(s) 1.65 1.65 -0.36; Si(s) -2.41 0.93 -0.01; Si(s) 0.93 -2.40 -0.01"}, "run_times": ["a search for a fragment's poses with the learned potential PET-MAD (91 atoms): 960 s on 16 vCPUs (AMD EPYC).", "relaxations with a learned potential, and not DFT (91 atoms): 20 s on one shared H100.", "rev-vdW-DF2 relaxation of a slab, 3 runs (84 to 91 atoms): 23 to 344 s each on 16 vCPUs (AMD EPYC).", "rev-vdW-DF2 single point on a slab, with a search for lower electronic states, 3 runs (84 to 91 atoms): 16 to 282 s each on 16 vCPUs (AMD EPYC).", "r²SCAN+rVV10 single point on a slab, with a search for lower electronic states, 2 runs (84 to 91 atoms): 92 to 159 s each on 16 vCPUs (AMD EPYC).", "optB88-vdW single point on a slab, with a search for lower electronic states, 2 runs (84 to 91 atoms): 29 to 48 s each on 16 vCPUs (AMD EPYC).", "RPBE single point on a slab, with a search for lower electronic states, 2 runs (84 to 91 atoms): 41 to 51 s each on 16 vCPUs (AMD EPYC).", "rev-vdW-DF2 force constants of an adsorbate by finite differences in the DFT code, 2 runs (91 atoms): 346 to 380 s each on 16 vCPUs (AMD EPYC)."]}